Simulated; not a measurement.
{"material": "amorphous HfSiO₄", "defect": "As in place of Si", "method": "These results are calculated by density functional theory, in the hybrid HSE06 unless a key names another functional. The film is modelled by 6 periodic cells, with no surface, which were chosen from 8 for a low energy, a wide gap and few dangling bonds. First the learned potential PET-MAD-S 1.6 quenched them from the melt at about 70 K/ps, with springs to keep hot anions from pairing. r²SCAN then aged each by keeping whichever of over 100 local disturbances lowered it, and r²SCAN+rVV10 relaxed it to zero stress. Plain r²SCAN then relaxed its atoms once more. Each site is a random Si atom of a cell. The film only relaxes about the defect, and isn't melted or annealed with it, so an impurity that was there during growth may be bonded otherwise. Our plane-wave PAW DFT code relaxed each charge at fixed volume and spin, first in r²SCAN (500 eV) from distorted starts and from the neighbouring charges' structures, and then in HSE06 (450 eV) from the best of those, at Γ. Spin–orbit coupling and zero-point motion are left out. Charged cells have Kumagai and Oba's correction, and vertical levels that of Gake et al., both in our own code, with the film's dielectric constants from perturbation theory in r²SCAN, at Γ in one to three of its cells.", "known_error": "In our tests, mostly on vacancies, H and main-group guests in oxides and nitrides, a site's thermodynamic level in HSE06 moved by 0.05 eV in VASP at the same structures (root mean square), by 0.2 in a cell four times as large, and by 0.2 with 60% more starts, which moved a mean of six sites by 0.1. Most hardly moved, and a few by 1 eV or more. Those starts moved HSE06's vertical levels by 0.4 eV, and formation energies in both HSE06 and r²SCAN by 0.2, apart from two sites in Si₃N₄. Where we compared them, HSE06's gaps of such cells lay from about 1.5 eV under measured ones (SiO₂ and AlN) to about 1 over (Nb₂O₅), so whether a level near an edge is in a real film's gap isn't settled.", "check_against_measurements": "In HSE06, eleven vertical levels in amorphous oxides were 0.9 eV from measured absorption, photoemission and detrapping energies (root mean square), which misses our bar of 0.6, though an absorption also has the attraction that these leave out. The error in a change was 1.2 eV, against 2.1 for predicting none. HSE06's thermodynamic levels in two silicate glasses failed against redox potentials in melts: under 80% of pairs were in order, and changes were worse than predicting none. A melt compensates each charge and these cells don't, and the errors follow the defect's charge, by about 1 eV for each unit.", "definitions": "A level is the Fermi level at which two relaxed charges are equal in energy, whatever barrier lies between them. A vertical level keeps the atoms of its first charge, and has no attraction between electron and hole. Each method's edges are its own highest filled and lowest empty levels of the same cell with nothing added. They can be tail states, and they and the film's own traps can lie on the miscoordinated atoms that a fast quench leaves. U is the level at which a charge gains an electron less that at which it loses one. It is given only at sites where every carrier is on or beside the defect, and the spin on the As changes in both steps with no bond between anions made or broken, so its mean needn't be the difference of the mean levels. A carrier counts as spread if under about half of it lies in a sphere of 15 atoms' volume. So small a cell can't hold a shallow, hydrogen-like state. A state with no unpaired electron is spin-restricted. Each method has its own state of each charge, which is the lowest that it found, except that one with a spread carrier has to be 0.7 eV lower to count, and one with a carrier trapped elsewhere 0.5 eV. Charges that weren't tried can be lower, as the film itself can trap further carriers. A bond is any contact within 0.45 Å of the covalent radii's sum that no third atom bridges at over 80°. Formation energies have the Fermi level at the method's own valence edge, and exchange atoms with black As and Si. They leave out what the glass itself gained, where undoing the defect shows a gain. If the As held all the change, its formal valence would be the charge plus 4. An atom's spin or share is that in its Voronoi cell.", "charges_tried": ["+1", "0", "−1"], "site": "3 of 6", "place_angstrom": [2.99, 0.63, 4.18], "bonds_of_the_Si_that_was_there_in_r2scan": "O at 1.59, O at 1.60, O at 1.64, O at 1.70 Å", "the_host_cells_atoms_by_number_of_bonds_in_r2scan": {"Hf": {"5": 3, "6": 9, "7": 6}, "O": {"2": 35, "3": 35, "4": 2}, "Si": {"4": 18}}, "structure_before_relaxing_made_from_the_r2scan_host": {"lattice_angstrom": [[11.518, -0.113, 0.34], [-0.113, 11.461, 0.199], [0.34, 0.199, 11.289]], "positions_angstrom": {"Hf1": [7.66, 9.2, 2.18], "Hf2": [6.88, 6.23, 3.73], "Hf3": [9.66, 10.24, 7.6], "Hf4": [7.88, 3.55, 4.8], "Hf5": [10.28, 5.76, 9.98], "Hf6": [1.87, 8.16, 2.47], "Hf7": [10.61, 1.58, 5.61], "Hf8": [9.3, 8.92, 10.45], "Hf9": [7.27, 6.75, 11.38], "Hf10": [7.3, 0.22, 5.04], "Hf11": [2.53, 3.62, 5.85], "Hf12": [1.2, 1.51, 1.29], "Hf13": [2.42, 6.29, 8.42], "Hf14": [11.29, 7.45, 7.28], "Hf15": [5.84, 5.38, 6.86], "Hf16": [1.48, 0.86, 7.5], "Hf17": [9.59, 0.59, 2.69], "Hf18": [4.98, 1.98, 6.75], "O19": [6.54, 9.59, 6.0], "O20": [5.34, 0.03, 6.17], "O21": [5.98, 5.49, 8.83], "O22": [7.21, 1.67, 10.68], "O23": [5.86, 9.75, 2.57], "O24": [10.62, 7.07, 11.47], "O25": [10.53, 7.1, 2.91], "O26": [0.44, 6.56, 8.76], "O27": [6.72, 6.99, 5.91], "O28": [11.37, 9.42, 6.47], "O29": [9.76, 3.47, 5.84], "O30": [6.53, 2.09, 5.36], "O31": [7.47, 4.14, 2.76], "O32": [2.27, 10.68, 8.38], "O33": [4.5, 3.94, 6.6], "O34": [4.78, 9.69, 8.24], "O35": [9.92, 5.5, 7.9], "O36": [4.1, 11.14, 3.84], "O37": [10.92, 6.75, 5.5], "O38": [9.6, 9.0, 1.24], "O39": [0.94, 3.48, 1.36], "O40": [8.79, 10.44, 9.35], "O41": [4.07, 6.64, 6.83], "O42": [8.59, 7.06, 9.86], "O43": [3.47, 5.2, 9.66], "O44": [3.64, 10.18, 10.57], "O45": [4.86, 0.98, 9.79], "O46": [3.94, 9.11, 5.83], "O47": [4.98, 6.28, 3.23], "O48": [0.95, 9.36, 3.75], "O49": [2.9, 8.11, 9.14], "O50": [2.88, 7.24, 4.4], "O51": [5.47, 6.03, 11.29], "O52": [6.28, 4.71, 4.91], "O53": [9.72, 2.86, 8.24], "O54": [4.51, 0.02, 1.01], "O55": [0.67, 8.42, 0.95], "O56": [7.76, 8.18, 4.07], "O57": [0.88, 2.35, 5.79], "O58": [3.36, 9.27, 2.07], "O59": [7.47, 6.99, 1.95], "O60": [11.11, 0.34, 1.5], "O61": [1.78, 7.71, 6.72], "O62": [3.01, 4.6, 4.2], "O63": [3.63, 1.87, 4.95], "O64": [3.06, 2.02, 7.4], "O65": [8.87, 5.54, 4.36], "O66": [5.37, 3.51, 10.48], "O67": [1.83, 4.95, 7.04], "O68": [8.08, 4.77, 0.2], "O69": [8.18, 10.69, 3.71], "O70": [2.5, 6.3, 2.16], "O71": [0.56, 1.94, 8.87], "O72": [9.82, 1.42, 10.4], "O73": [8.67, 0.18, 6.36], "O74": [10.49, 8.63, 8.75], "O75": [10.81, 3.91, 10.33], "O76": [2.63, 1.03, 11.13], "O77": [8.84, 8.62, 6.59], "O78": [10.95, 2.26, 3.45], "O79": [10.83, 11.32, 4.65], "O80": [7.52, 8.84, 11.43], "O81": [8.19, 11.25, 1.25], "O82": [11.07, 0.33, 7.19], "O83": [8.67, 1.66, 4.22], "O84": [1.79, 11.28, 5.4], "O85": [9.98, 4.26, 1.9], "O86": [8.54, 2.22, 1.32], "O87": [6.26, 2.34, 8.23], "O88": [11.47, 4.84, 3.86], "O89": [7.74, 4.32, 6.9], "O90": [2.12, 1.01, 2.9], "Si91": [3.19, 7.68, 5.93], "Si92": [7.57, 8.34, 5.68], "Si93": [10.4, 6.05, 4.17], "Si94": [11.27, 3.71, 2.73], "Si95": [9.3, 4.13, 7.3], "Si96": [10.69, 7.78, 1.45], "Si97": [8.47, 3.89, 1.51], "Si98": [5.95, 2.17, 9.79], "Si99": [3.33, 9.64, 9.08], "Si100": [4.42, 10.41, 2.42], "Si101": [5.05, 9.92, 6.68], "Si102": [5.02, 5.05, 10.07], "Si103": [3.41, 5.94, 3.43], "Si104": [0.46, 10.37, 4.87], "Si105": [4.0, 0.22, 10.91], "Si106": [8.57, 1.3, 11.39], "Si107": [10.66, 2.5, 9.55], "As108": [2.99, 0.63, 4.18]}}, "gap_in_hse06_ev": 6.04, "gap_in_r2scan_ev": 4.88, "levels": [{"charges": "+1/0", "above_valence_edge_in_hse06_ev": 3.13, "below_conduction_edge_in_hse06_ev": 2.9, "above_valence_edge_in_r2scan_ev": 2.13}, {"charges": "0/−1", "above_valence_edge_in_hse06_ev": 1.55, "below_conduction_edge_in_hse06_ev": 4.48, "above_valence_edge_in_r2scan_ev": 0.81}, {"charges": "+1/−1", "above_valence_edge_in_hse06_ev": 2.34, "below_conduction_edge_in_hse06_ev": 3.69, "above_valence_edge_in_r2scan_ev": 1.47}], "vertical_levels": [{"from_charge": "0", "to_charge": "+1", "above_valence_edge_in_hse06_ev": 0.36, "below_conduction_edge_in_hse06_ev": 5.68}, {"from_charge": "0", "to_charge": "−1", "above_valence_edge_in_hse06_ev": 3.91, "below_conduction_edge_in_hse06_ev": 2.13}, {"from_charge": "−1", "to_charge": "0", "above_valence_edge_in_hse06_ev": 0.06, "below_conduction_edge_in_hse06_ev": 5.98}], "u_by_charge_in_hse06_ev": {"0": -1.58}, "states_in_hse06": [{"charge": "+1", "unpaired_electrons": 0, "lowest_of_the_charges_tried_at_fermi_levels": "below 2.34 eV", "formation_energy_in_r2scan_ev": 3.61, "correction_included_in_hse06_ev": 0.28, "bonds_of_the_added_As": "O at 1.64, O at 1.65, O at 1.69, O at 1.74 Å", "unpaired_electrons_tried_in_either_method": [0], "starts": {"HSE06": 2, "r²SCAN": 8}, "largest_force_ev_per_angstrom": 0.022, "relaxed_positions_of_atoms_that_moved_over_0.15_angstrom": {"O63": [3.68, 1.91, 4.81]}}, {"charge": "0", "unpaired_electrons": 1, "carriers": "on or beside the defect", "formation_energy_in_r2scan_ev": 5.74, "bonds_of_the_added_As": "O at 1.69, O at 1.70, O at 1.87, O at 2.16 Å", "atoms_with_most_spin": [{"atom": "As108", "spin": 0.38}, {"atom": "O84", "spin": 0.2, "from_the_added_atom_angstrom": 2.2, "bonds": "Si at 1.66, As at 2.16, Hf at 2.23 Å"}, {"atom": "O36", "spin": 0.17, "from_the_added_atom_angstrom": 1.9, "bonds": "Si at 1.67, As at 1.87, Hf at 2.68 Å"}, {"atom": "O63", "spin": 0.11, "from_the_added_atom_angstrom": 1.7, "bonds": "As at 1.69, Hf at 2.29, Hf at 2.33 Å"}], "unpaired_electrons_tried_in_either_method": [1], "starts": {"HSE06": 1, "r²SCAN": 17}, "largest_force_ev_per_angstrom": 0.017, "relaxed_positions_of_atoms_that_moved_over_0.15_angstrom": {"Hf6": [1.97, 8.34, 2.54], "Hf10": [7.16, 0.22, 4.94], "O19": [6.39, 9.59, 5.89], "O23": [5.85, 9.53, 2.28], "O28": [11.18, 9.39, 6.45], "O36": [4.84, 11.5, 3.63], "O45": [4.83, 1.08, 9.67], "O46": [3.8, 9.2, 5.85], "O53": [9.6, 2.96, 8.37], "O54": [4.71, 0.07, 0.81], "O58": [3.28, 9.73, 2.34], "O63": [3.79, 2.02, 4.85], "O64": [3.02, 1.96, 7.26], "O70": [2.55, 6.46, 2.15], "O73": [8.42, 0.01, 6.33], "O77": [8.66, 8.6, 6.66], "O82": [10.93, 0.39, 7.12], "O84": [1.52, 11.31, 5.58], "O90": [2.37, 0.94, 2.88], "Si100": [4.65, 10.55, 2.28], "As108": [3.33, 0.53, 4.22]}}, {"charge": "−1", "unpaired_electrons": 0, "carriers": "on or beside the defect", "lowest_of_the_charges_tried_at_fermi_levels": "above 2.34 eV", "formation_energy_in_r2scan_ev": 6.55, "correction_included_in_hse06_ev": -0.01, "bonds_of_the_added_As": "O at 1.71, O at 1.75, O at 1.94 Å", "other_minima": [{"uncorrected_energy_over_this_in_hse06_ev": 0.32, "unpaired_electrons": 0}], "unpaired_electrons_tried_in_either_method": [0, 2], "starts": {"HSE06": 2, "r²SCAN": 18}, "largest_force_ev_per_angstrom": 0.036, "relaxed_positions_of_atoms_that_moved_over_0.15_angstrom": {"Hf3": [9.45, 10.27, 7.54], "Hf5": [10.42, 5.68, 10.11], "Hf6": [1.99, 8.44, 2.58], "Hf10": [7.11, 0.21, 4.84], "Hf12": [1.31, 1.5, 1.39], "Hf16": [1.45, 0.74, 7.28], "O19": [6.3, 9.57, 5.77], "O23": [5.84, 9.56, 2.36], "O24": [10.98, 6.71, 11.69], "O27": [6.56, 6.99, 5.8], "O28": [11.02, 9.32, 6.42], "O36": [5.07, 11.75, 3.56], "O38": [9.63, 8.79, 1.12], "O40": [8.64, 10.47, 9.33], "O42": [8.78, 7.0, 10.03], "O46": [3.72, 9.23, 5.87], "O48": [0.83, 9.3, 3.87], "O53": [9.57, 2.96, 8.41], "O54": [4.72, 0.09, 0.82], "O55": [0.69, 8.5, 1.12], "O58": [3.29, 9.87, 2.48], "O60": [11.25, 0.25, 1.64], "O63": [3.9, 2.18, 4.87], "O64": [3.02, 1.95, 7.21], "O69": [8.1, 10.67, 3.56], "O70": [2.55, 6.55, 2.16], "O71": [0.51, 1.89, 8.65], "O73": [8.31, -0.06, 6.28], "O75": [10.98, 3.82, 10.36], "O77": [8.53, 8.57, 6.71], "O79": [10.67, 11.25, 4.6], "O81": [8.29, 11.11, 1.11], "O82": [10.82, 0.41, 7.12], "O84": [1.37, 11.24, 5.68], "O85": [9.95, 4.08, 1.92], "O90": [2.69, 1.3, 2.76], "Si92": [7.4, 8.36, 5.64], "Si96": [10.78, 7.67, 1.5], "Si100": [4.67, 10.65, 2.37], "Si104": [0.28, 10.32, 4.95], "As108": [4.24, 1.98, 3.2]}}]}